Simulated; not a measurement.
{"formula": "Ba4Hf3O10", "space_group": "I4/mmm", "property": "Seebeck coefficient against doping and temperature", "of": {"carriers": "electrons"}, "method": {"name": "Boltzmann equation at a constant relaxation time, on HSE06's bands with spin–orbit coupling, as our own script fitted them to its levels and r²SCAN's", "program": "The DFT code and BoltzTraP2 26.3.1", "known_error": "In our only tests with gaps over 1 eV in r²SCAN, on three oxides and TiCoSb, whose gaps reach 2.2 eV, it fell short of all 14 measured coefficients, typically by a third. Our checks add no k-points between the lines that a note describes, so a value can occasionally be off by several times what they show, above all where many bands cross near an edge, as in a supercell."}, "notes": ["Each mass is that of one parabolic band with as many electrons and the same conductivity or Seebeck coefficient.", "The values without an axis are for grains of all orientations side by side.", "While one sign of carrier conducts, the coefficient depends on how the relaxation time changes with energy, and not on its length. The second set of values has scattering in proportion to the density of states, which in doped crystals missed measurements by more, nearly always falling short, and sometimes had the wrong sign.", "Doping only moves the Fermi level in the static crystal's bands, which is crude at 10²¹ per cm³. Phonon drag and polarons are left out, and whether the crystal can be so doped or so heated isn't calculated.", "The remaining notes are on the crystal's structure and ground state.", "The gap in r²SCAN is typically 20 to 30% too narrow, by our tests."], "values": {"net_doping_per_cm3": [1e+18, 1e+19, 1e+20, 1e+21], "seebeck_coefficient_microvolt_per_K": {"300 K": [-482, -291, -153, -45], "600 K": [-629, -433, -250, -86], "900 K": [-692, -494, -300, -120]}, "seebeck_coefficient_with_scattering_by_density_of_states_microvolt_per_K": {"300 K": [-397, -205, -63, -39], "600 K": [-534, -339, -172, -65], "900 K": [-617, -421, -237, -88]}, "seebeck_coefficient_by_axis_microvolt_per_K": {"a": {"300 K": [-473, -282, -146, -48], "600 K": [-629, -433, -253, -90], "900 K": [-696, -498, -305, -124]}, "c": {"300 K": [-585, -390, -191, -11], "600 K": [-634, -435, -233, -41], "900 K": [-660, -461, -261, -69]}}, "conductivity_over_relaxation_time_1e18_per_ohm_m_s": {"300 K": [0.036, 0.34, 2.7, 29], "600 K": [0.029, 0.29, 2.7, 28], "900 K": [0.028, 0.28, 2.8, 28]}, "conductivity_over_relaxation_time_by_axis_1e18_per_ohm_m_s": {"a": {"300 K": [0.049, 0.47, 3.5, 39], "600 K": [0.038, 0.37, 3.6, 39], "900 K": [0.037, 0.37, 3.7, 39]}, "c": {"300 K": [0.0085, 0.089, 1.2, 7.6], "600 K": [0.011, 0.11, 1.1, 7.2], "900 K": [0.0095, 0.095, 0.93, 6.5]}}, "fermi_level_above_the_conduction_band_bottom_eV": {"300 K": [-0.08, -0.02, 0.06, 0.25], "600 K": [-0.23, -0.11, 0.02, 0.24], "900 K": [-0.41, -0.23, -0.04, 0.23]}, "conductivity_mass_in_electron_masses": {"300 K": [0.79, 0.82, 1.0, 0.98], "600 K": [0.98, 0.99, 1.0, 0.99], "900 K": [1.0, 1.0, 1.0, 1.0]}, "seebeck_mass_in_electron_masses": {"300 K": [0.92, 0.95, 1.3, 1.5], "600 K": [1.4, 1.4, 1.6, 1.5], "900 K": [1.5, 1.6, 1.6, 1.5]}, "highest_power_factor_over_relaxation_time_1e10_W_per_m_K2_s": {"300 K": 10, "600 K": 25, "900 K": 42}, "doping_at_that_power_factor_per_cm3": {"300 K": 4e+20, "600 K": 5e+20, "900 K": 7e+20}, "seebeck_coefficient_at_that_power_factor_microvolt_per_K": {"300 K": -98, "600 K": -141, "900 K": -151}, "with_a_coefficient_of_at_least_100_microvolt_per_K": {"highest_power_factor_over_relaxation_time_1e10_W_per_m_K2_s": {"300 K": 10}, "doping_at_that_power_factor_per_cm3": {"300 K": 4e+20}, "seebeck_coefficient_at_that_power_factor_microvolt_per_K": {"300 K": -100}}, "gap_of_these_bands_eV": 5.16}, "structure": {"cell": {"a": 4.175, "c": 30.163}, "sites": [["Ba", "4e", 0, 0, 0.2963], ["Ba", "4e", 0, 0, 0.4312], ["Hf", "2a", 0, 0, 0], ["Hf", "4e", 0, 0, 0.1394], ["O", "4c", 0, 0.5, 0], ["O", "4e", 0, 0, 0.0693], ["O", "4e", 0, 0, 0.2082], ["O", "8g", 0, 0.5, 0.1386]], "relaxed_in": "r²SCAN", "starting_structure": "a calculated one from the Alexandria database"}, "ground_state": {"method": "r²SCAN", "program": "dft", "energy_above_hull_meV_per_atom": 0, "magnetic_order": "none"}, "notes_on_the_results": {"notes": ["The bands are r²SCAN's, corrected by a fit to HSE06's own levels at 36 k-points. Near the edges the fit misses a point that is left out of it by about 5 meV, on average.", "The bands have a gap of 5.16 eV, against a gap of 4.18 eV in r²SCAN with spin–orbit coupling.", "The sums count the calculated bands' states within 1.2 eV of the band edges, with BoltzTraP2's limit on the Fermi function's argument (fd._FD_XMAX) set to 60. For the second set, our script finds the mean squared velocity at each energy in bins of 0.005 meV, on up to eight randomly shifted k-meshes.", "BoltzTraP2 interpolated the bands from 222 k-points that symmetry leaves distinct, and misses further points near the edges by about 3 meV. The crystal's lattice planes lie up to 15.1 Å apart, so each k-point near a band edge was put on a line of 12 across the zone, at right angles to those planes. As a check, the sums were repeated with lines of half as many, and with a Fourier series that is smoother from one line to the next, each time with other random shifts. That changes the given tables of Seebeck coefficients and conductivities by 1% or less, with a coefficient's size taken as at least 86 μV/K and at most 500.", "The highest power factor is sought among the dopings of 10¹⁷ to 10²¹ per cm³ that give the coefficient the carriers' own sign, and leave the Fermi level within 0.5 eV of the gap. At 300 K its coefficient is under 100 μV/K in size, so the carriers' own conduction of heat would leave a poor thermoelectric."]}, "run_times": {"this_property": ["r²SCAN+SOC single point with band energies, 6 runs (17 atoms, 49 k-points): from 14 s (bands at 6 k-points) to 5.5 min (bands at 81 k-points) on 16 vCPUs, summing to 12 min.", "Gaussian-process model of a hybrid's correction to the bands, 3 runs: 1 to 2 s each on 4 vCPUs (AMD EPYC), summing to 4 s.", "HSE06+SOC single point with band energies, 5 runs (17 atoms, 25 k-points, bands at 6 k-points, light settings): 84 s to 1.8 min each on 32 vCPUs (AMD EPYC), summing to 7.8 min.", "BoltzTraP2, band interpolation and Boltzmann transport, 3 runs (17 atoms, 22 bands): from 27 s to 31 s (both of those: 222 irreducible k-points) on 4 vCPUs (AMD EPYC), summing to 85 s.", "Together these used 7.5 vCPU-hours."]}}